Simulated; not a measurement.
{"formula": "AcBr3", "space_group": "P6_3/m", "property": "spin–orbit splittings at the band edges", "method": {"name": "r²SCAN with spin–orbit coupling", "program": "dft", "known_error": "In our tests on 11 semiconductors with no atom heavier than tellurium, r²SCAN's split-off energies were typically 5% under the measured ones (in Carrier and Wei, arXiv:cond-mat/0403409), while its gaps are usually too narrow, and its spin splittings have had only one test against measurement (Sakano et al., arXiv:1205.3005)."}, "notes": ["The bands, and so the gap, were made self-consistent with spin–orbit coupling, with no atom moved.", "The crystal has an inversion, which with time reversal keeps every level twofold, so no band's spins are split.", "The remaining notes are on the crystal's structure and ground state.", "The gap of a halide in r²SCAN+rVV10 is typically 25 to 35% too narrow, by our tests.", "With spin–orbit coupling a gap in r²SCAN+rVV10 is usually too narrow, so it needn't be nearer the real one than the gap without."], "caution": "The crystal's structure or ground state is in some doubt; see the notes after the results.", "structure": {"cell": {"a": 8.08, "c": 4.707}, "sites": [["Ac", "2c", "1/3", "2/3", 0.25], ["Br", "6h", 0.3826, 0.0857, 0.25]], "relaxed_in": "r²SCAN+rVV10", "starting_structure": "a measured one from the Crystallography Open Database"}, "values": {"r²SCAN_gap_without_the_coupling_eV": 4.59, "r²SCAN_gap_with_the_coupling_eV": 4.39, "valence_top_at": "Γ", "conduction_bottom_at": "Γ", "valence_spin_splitting_meV": 0, "valence_spin_splitting_coefficient_α_eV_Å": 0, "conduction_spin_splitting_meV": 0, "conduction_spin_splitting_coefficient_α_eV_Å": 0}, "ground_state": {"method": "r²SCAN+rVV10", "program": "dft", "energy_above_hull_meV_per_atom": 0, "magnetic_order": "none"}, "notes_on_the_results": {"notes": ["Without the coupling, the valence edge at Γ has three levels within 53 meV. With it, the second pair of levels there lies 12 meV lower than the first, and the third 703 meV lower. The closest fit to one threefold level has a split-off energy of 696 meV. That doesn't count as a value, since without the coupling another level lies 487 meV lower, and the coupling here may be strong enough to mingle the two.", "Without the coupling, the conduction edge isn't a threefold level that lies clear of the other bands, so it gets no split-off energy.", "The remaining notes are on the crystal's structure and ground state.", "Only estimates put some other structures of this formula higher, so one may still be lower. They rest partly on a stored DFT result in the DFT code's r²SCAN+D4, shifted by a fit to the scale of the DFT code's r²SCAN+rVV10, and partly on a structure that a learned potential relaxed, and DFT didn't."]}, "run_times": {"this_property": ["r²SCAN single point, 2 runs (8 atoms): 6 s (45 k-points) and 11 s (200 k-points) on 4 vCPUs (AMD EPYC).", "r²SCAN single point with band energies, 2 runs (8 atoms, 45 k-points): 9 s (bands at 10 k-points) and 15 s (bands at 57 k-points) on 4 vCPUs (AMD EPYC).", "r²SCAN+SOC single point with band energies (8 atoms, 45 k-points, with a search for the band edges over many further k-points): 57 s on 16 vCPUs (AMD EPYC).", "Together these used 18 vCPU-minutes."]}}